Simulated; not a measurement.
{"formula": "Cu3(PO4)2", "space_group": "P2_1/c", "property": "electric field gradients and quadrupole couplings", "method": {"name": "r²SCAN+U (U = 3 eV on Cu)", "program": "dft", "known_error": "In our tests on 74 crystals, none a known magnet or with a U, 83 quadrupole couplings lay typically 10% from the measured ones, but small ones can be far off, and in four salts with nearly degenerate d orbitals Fe's Mössbauer splittings were mostly 1.6 to 3 times too large."}, "notes": ["The gradients are for atoms at rest. Vzz is the tensor's principal value of largest size. A coupling is the size of eQVzz/h, for the isotope's tabulated quadrupole moment Q (Stone, IAEA, INDC(NDS)-0833, 2021). A site's number counts its element's sites in the structure's order.", "The gradients are those of the magnetic state, whose order, uneven filling of the orbitals or slight distortion can give a site a gradient or an asymmetry that the structure's symmetry forbids. Where it makes a site's atoms differ, the largest is given. An NQR line leaves out the hyperfine field of that order, which would split it.", "The remaining notes are on the crystal's structure and ground state.", "In our tests on ten oxides and oxychlorides of divalent Cu, the gap in r²SCAN with a U missed measured ones by 0.4 eV on average, and was from 1.0 too narrow to 0.4 too wide.", "r²SCAN+U can choose the wrong magnetic order, or give one to a crystal that really has none."], "caution": "Some of these results are doubtful; see the notes after them.", "structure": {"cell": {"a": 6.006, "b": 7.555, "c": 6.423, "beta": 110.08}, "sites": [["Cu", "2a", 0, 0, 0], ["Cu", "4e", 0.2752, 0.2353, 0.3992], ["P", "4e", 0.2596, 0.6156, 0.1562], ["O", "4e", 0.0526, 0.7459, 0.5872], ["O", "4e", 0.2271, 0.0039, 0.8425], ["O", "4e", 0.2527, 0.51, 0.9542], ["O", "4e", 0.4965, 0.7143, 0.2523]], "relaxed_in": "r²SCAN+U (U = 3 eV on Cu)", "starting_structure": "a calculated one from the Alexandria database"}, "values": {"sites": {"Cu1": {"Vzz_1e21_V_per_m2": -12.6, "asymmetry": 0.03, "Vzz_axis": "at 88° to its shortest bond (to O)", "isotope": "63Cu", "quadrupole_coupling_size_MHz": 66.9, "highest_NQR_line_MHz": 33.5}, "Cu2": {"Vzz_1e21_V_per_m2": -18.5, "asymmetry": 0.5, "Vzz_axis": "at 86° to its shortest bond (to O)", "isotope": "63Cu", "quadrupole_coupling_size_MHz": 98.6, "highest_NQR_line_MHz": 51.3}, "P": {"Vzz_1e21_V_per_m2": -2.18, "asymmetry": 0.95}, "O1": {"Vzz_1e21_V_per_m2": 11.3, "asymmetry": 0.71, "isotope": "17O", "quadrupole_coupling_size_MHz": 7.0, "highest_NQR_line_MHz": 1.94}, "O2": {"Vzz_1e21_V_per_m2": 10.6, "asymmetry": 0.87, "isotope": "17O", "quadrupole_coupling_size_MHz": 6.58, "highest_NQR_line_MHz": 1.78}, "O3": {"Vzz_1e21_V_per_m2": 10.7, "asymmetry": 0.5, "isotope": "17O", "quadrupole_coupling_size_MHz": 6.65, "highest_NQR_line_MHz": 1.91}, "O4": {"Vzz_1e21_V_per_m2": 9.58, "asymmetry": 0.65, "isotope": "17O", "quadrupole_coupling_size_MHz": 5.93, "highest_NQR_line_MHz": 1.66}}}, "ground_state": {"method": "r²SCAN+U", "program": "dft", "energy_above_hull_meV_per_atom": 37, "magnetic_order": "ferrimagnetic", "kind_of_order_is_decided_in_this_method": false}, "notes_on_the_results": {"notes": ["By Löwdin's projections, Cu1's d orbitals hold 9.24 electrons, and dxy + dx²−y² − (dxz + dyz)/2 − dz² is −0.67, with z along the axis of Vzz; Cu2's d orbitals hold 9.23 electrons, and dxy + dx²−y² − (dxz + dyz)/2 − dz² is −0.68, with z along the axis of Vzz. These counts move charge from anions to cations, so they compare only between sites with like neighbours, and to about 0.03 electron. A positive imbalance makes Vzz more positive, but uneven p orbitals, which aren't counted, often outweigh it.", "Where the asymmetry is near 1, Vzz's sign and axis say little.", "The remaining notes are on the crystal's structure and ground state.", "The crystal lies 37 meV per atom above another structure of this formula, one from the Materials Project in space group P-1.", "The magnetic order is undecided, since the lowest states are too close to rank with confidence.", "The gap depends on the order: in r²SCAN+U and on the same k-points, another state, with opposed spins and no net moment, has a gap that is 0.06 eV wider.", "The electrons with a U may settle in several states, and this is the lowest that a search found in this cell."]}, "run_times": {"this_property": ["r²SCAN+U single point with electric field gradients (26 atoms, 144 k-points, spin-polarised): 60 s on 16 vCPUs (AMD EPYC).", "r²SCAN+U single point (26 atoms, 144 k-points, spin-polarised): 1.8 min on 16 vCPUs (AMD EPYC).", "Together these used 44 vCPU-minutes."]}}